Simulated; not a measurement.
{"step": "SiF2N(CH3)2* → N(CH3)2* + SiF2*", "face": "HfSi(210)", "about": "Part of a network of reactions for the thermal atomic layer deposition of HfSi on itself. The slab was cut from the crystal at rev-vdW-DF2's lattice (a = 6.878, b = 3.778, c = 5.234 Å), and is 6.0 Å thick, with its lowest 42% of atoms held and Si outermost. In rev-vdW-DF2 it had the lowest surface energy of 39 endings of 9 low-index faces that aren't polar, each in its smallest cell, at chemical potentials midway between those of the film's equilibria with its two neighbouring solids. In rev-vdW-DF2's tests of this slab with Cl, CO and an adatom, a finer k-mesh than the energies' moved an energy of adsorption by up to 0.004 eV (0.2%), a wider cell (where the site was the same) by 0.009 eV (0.5%), and more held layers by 0.07 eV (4.1%), where the percentages are of those energies' mean size.", "method": "Plane-wave PAW DFT in our DFT code. rev-vdW-DF2 made the structures and vibrations, from starts that learned potentials proposed, and r²SCAN+rVV10, optB88-vdW and RPBE are single points on those structures. optB88-vdW is close kin to rev-vdW-DF2, so their agreement shows little, and RPBE has no dispersion, so it binds large fragments too weakly. A star marks what is adsorbed. Each fragment is alone in its cell on a clean face, where a film that grows is crowded and rough. Energies are electronic, with no zero-point energy unless they say so. The slab is Hf24Si24, with its lowest 20 atoms held, in a cell of 1.07 nm² by 22.5 Å, with a dipole correction. Its k-mesh is 2×2 shifted for structures and 3×3 for energies, which are extrapolated from a Gaussian smearing of 0.2 eV. Each energy had a search for lower electronic states. rev-vdW-DF2's also tested for a magnet, and the other methods have spin only where it found one. Wavenumbers are with the slab held still, so by the reduced mass the stretch of a bond to one of its atoms is too low, by up to about half where that atom is much the lighter. Reactants and products are each at their lowest found, and apart, from runs that aren't among those timed here. Atoms count as bonded within 1.22 times the sum of their covalent radii plus 0.1 Å, and hollows of different stacking aren't told apart.", "search": "The learned potential PET-MAD began 18 scans and 40 guesses with the bonds half made, and refined the lowest, which it also tried at 24 other places. Another learned potential climbed from 32 copies of the lowest tops. DFT tried 4 of the lowest paths, and a lower one may exist. Moves between sites and conformers are taken to be faster than the step. One calculator jumped between all these structures, which is the likely cause of any warning on its trajectory's energy.", "known_errors": ["Against 15 barriers of small molecules on Ru, Rh, Ir and NiAl, derived from measurements (three are those of functionals that match molecular beams, one of them RPBE), the mean absolute error was 0.41 eV (46% of the mean size) in rev-vdW-DF2, 0.50 (55%) in r²SCAN+rVV10, 0.35 (39%) in optB88-vdW and 0.16 (18%) in RPBE. On average rev-vdW-DF2 put the 7 from the gas 0.56 eV (77%) too low, the 5 splittings on the surface 0.29 eV (31%) too low and the 3 recombinations 0.28 eV (22%) too high. In rev-vdW-DF2, 29 differences between them of over 0.2 eV (0.87 on average) were 58% off, and 86% had the right sign. So rev-vdW-DF2 missed our pass mark (0.2 eV and 25%, with differences under 50% off and 85% right in sign). RPBE met it. Trends between faces are barely tested. No measured case had a halogen, a precursor or a large ligand, or was on Mo or a silicide.", "A random 162 steps were searched again on PET-MAD alone, about three times as hard and from another seed. In rev-vdW-DF2 its top was over 0.1 eV lower (about 14% of a typical barrier) in 24, and that much higher in 11. Only 10 of the lower ones were converged saddles that lead to the products, and those were at most 0.5 eV lower.", "As a test of the program alone, VASP made r²SCAN+rVV10 single points on the same structures for 1099 steps of smaller fragments without spin. Its barriers differed from our DFT code's by a mean 0.004 eV (0.6% of their mean size), and by at most 0.03."], "outcome": "The top is a saddle that was converged on DFT's forces, with a negative curvature along its mode. DFT relaxations from its two sides gave the structures before and after it. Those could stop at 0.05 eV/Å, so either may be a shelf and no true minimum.", "top_above_the_reactants_eV": {"rev-vdW-DF2": 0.7, "r²SCAN+rVV10": 0.86, "optB88-vdW": 0.69, "RPBE": 0.57, "range": "0.29 eV, 41% of their mean size (0.17 eV without RPBE)"}, "reaction_energy_eV": {"rev-vdW-DF2": 0.63, "r²SCAN+rVV10": 0.75, "optB88-vdW": 0.63, "RPBE": 0.39, "range": "0.36 eV, 60% of their mean size (0.12 eV without RPBE)", "signs": "agree"}, "rates": {"about": "By transition-state theory, at kT/h over the highest in free energy of the top and the two sides, with no tunnelling, diffusion or count of equivalent paths. Where two fragments meet, a constant is per site, and is to be multiplied by both coverages. The adsorbate's atoms vibrate harmonically on a rigid slab, with imaginary modes and those under 50 cm⁻¹ raised to that, which understates the entropy of what is loosely bound.", "°C": [200, 300, 400], "forward": {"rev-vdW-DF2_zero_point_change_to_the_top_eV": -0.06, "rev-vdW-DF2_prefactor_over_the_top_at_300_°C_per_s": "4.2e+13", "log10_rate_constant_per_s": {"rev-vdW-DF2": [6.8, 8.0, 8.9], "r²SCAN+rVV10": [5.1, 6.6, 7.7], "optB88-vdW": [6.8, 8.1, 9.0], "RPBE": [8.1, 9.2, 9.9], "range": [3.0, 2.6, 2.2], "range_without_RPBE": [1.7, 1.5, 1.3]}}, "backward": {"rev-vdW-DF2_zero_point_change_to_the_top_eV": 0.0, "rev-vdW-DF2_prefactor_over_the_top_at_300_°C_per_s": "1.4e+12", "log10_rate_constant_per_s": {"rev-vdW-DF2": [11.4, 11.5, 11.6], "r²SCAN+rVV10": [11.0, 11.2, 11.3], "optB88-vdW": [11.4, 11.6, 11.7], "RPBE": [10.2, 10.6, 10.8], "range": [1.2, 1.0, 0.9], "range_without_RPBE": [0.4, 0.4, 0.4]}}}, "in_rev-vdW-DF2": {"apart": {"SiF2N(CH3)2*": "N to 1 Hf; Si to 2 Hf; F to 1 Hf", "N(CH3)2*": "N to 1 Hf", "SiF2*": "Si to 2 Hf and 1 Si; F to 1 Hf"}, "along_the_path": {"before": {"eV_against_the_top_on_the_structures_mesh": -0.71, "parting_N5–Si10_Å": 1.87, "bonded": "N to 1 Hf; Si to 2 Hf; F to 1 Hf"}, "top": {"eV_against_the_top_on_the_structures_mesh": 0.0, "parting_N5–Si10_Å": 3.35, "bonded": "N to 1 Hf; Si to 2 Hf and 1 Si; F to 1 Hf"}, "after": {"eV_against_the_top_on_the_structures_mesh": -0.06, "parting_N5–Si10_Å": 4.04, "bonded": "N to 1 Hf; Si to 2 Hf and 1 Si; F to 1 Hf"}}, "at_the_top": {"bonds_to_the_slab_Å": {"N5–Hf(s)": [2.06], "Si10–Hf(s)": [2.53, 3.17], "Si10–Si(s)": [2.89], "F11–Hf(s)": [2.37]}, "own_bonds_Å": {"C1–N5": 1.46, "N5–C6": 1.46, "Si10–F11": 1.72, "Si10–F12": 1.61}, "bader_charge_e": -0.92, "bader_charges_e": {"C1": 0.32, "N5": -1.14, "C6": 0.33, "Si10": 1.31, "F11": -0.87, "F12": -0.85}, "work_function_eV": {"clean": 4.4, "with_it": 4.43}, "d_band_centre_of_the_bonded_atoms_when_clean_eV": 1.4, "largest_move_of_a_slab_atom_Å": 0.4, "wavenumbers_cm-1": "26i 57 75 80 85 118 169 175 193 212 217 220 271 329 363 501 581 823 928 1028 1054 1107 1112 1216 1380 1404 1413 1428 1430 1449 2862 2873 2903 2917 2974 2999", "structure_Å": "C1 0.00 0.00 2.94; H2 -0.88 0.39 3.49; H3 0.48 0.84 2.43; H4 0.71 -0.40 3.69; N5 -0.40 -1.04 1.99; C6 -1.06 -2.13 2.70; H7 -1.33 -2.95 2.02; H8 -0.39 -2.55 3.48; H9 -1.98 -1.78 3.20; Si10 2.41 -2.81 1.55; F11 1.91 -4.42 1.85; F12 2.58 -2.41 3.10; Hf(s) -0.28 -0.76 -0.05; Hf(s) 2.75 -2.09 -0.86; Hf(s) 2.10 -5.35 -0.33; Si(s) 4.46 -4.09 -0.04"}}, "run_times": ["a search for a fragment's poses with the learned potential PET-MAD (60 atoms): 293 s on 16 vCPUs (AMD EPYC).", "a search for a step's saddles with the learned potential PET-MAD (60 atoms): 299 s on 16 vCPUs (AMD EPYC).", "rev-vdW-DF2 search for a saddle and its ends in our DFT code, with the learned potential PET-MAD choosing the steps, 2 runs (60 atoms): 798 to 955 s each on 16 vCPUs (AMD EPYC, Intel Xeon).", "rev-vdW-DF2 relaxation of a slab in our DFT code (48 atoms): 69 s on 16 vCPUs (Intel Xeon).", "rev-vdW-DF2 single point on a slab in our DFT code, with a search for lower electronic states, 3 runs (48 to 60 atoms): 25 to 773 s each on 16 vCPUs (Intel Xeon).", "r²SCAN+rVV10 single point on a slab in our DFT code, with a search for lower electronic states, 2 runs (48 to 60 atoms): 90 to 179 s each on 16 vCPUs (AMD EPYC).", "optB88-vdW single point on a slab in our DFT code, with a search for lower electronic states, 2 runs (48 to 60 atoms): 50 to 110 s each on 16 vCPUs (AMD EPYC, Intel Xeon).", "RPBE single point on a slab in our DFT code, with a search for lower electronic states, 2 runs (48 to 60 atoms): 24 to 39 s each on 16 vCPUs (AMD EPYC).", "searches for saddles and their ends with a learned potential, and not DFT (60 atoms): 30 s on one shared H100.", "rev-vdW-DF2 force constants of an adsorbate by finite differences in our DFT code, 2 runs (60 atoms): 397 to 793 s each on 16 vCPUs (AMD EPYC, Intel Xeon)."]}